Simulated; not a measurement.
{"formula": "TaS2", "space_group": "P-3m1", "property": "phonon spectrum", "method": {"name": "harmonic phonons by finite displacements in r²SCAN+rVV10", "program": "Our DFT code for the forces and phonopy 4.13 for the interpolation, with our own scripts for the force constants and sums", "known_error": "In our tests of r²SCAN, 11 of 136 crystals with a measured structure had an imaginary mode, and in 7 crystals whose lowest mode was at 20i to 73i cm⁻¹, VASP's lay within 9 cm⁻¹ of it."}, "notes": ["The force constants are from frozen waves at 8 distinct wavevectors, on a superlattice that is at least 11 Å across.", "The electrons are smeared by 0.15 eV, which weakens any anomaly that comes from the Fermi surface.", "The zone's boundary is listed only where a wave doubles the cell.", "In a metal an imaginary mode can depend on the functional: in our test on a compound without moments, one of about 70i cm⁻¹ in r²SCAN was a real 75 in PBEsol.", "The k-points can move a metal's low modes far: in our tests a denser mesh raised one by half in one metal, and made a large imaginary one real in another.", "A negative frequency is an imaginary one.", "Wavevectors q are in the reciprocal axes of the conventional cell.", "The values leave out spin–orbit coupling."], "caution": "Some of these results are doubtful; see the notes after them.", "structure": {"cell": {"a": 3.365, "c": 5.953}, "sites": [["Ta", "1a", 0, 0, 0], ["S", "2d", "1/3", "2/3", 0.2553]], "relaxed_in": "r²SCAN+rVV10", "starting_structure": "a calculated one from the Materials Project"}, "values": {"has_imaginary_modes": true, "most_imaginary_frequency_cm-1": -32, "most_imaginary_at": "q = (1/6, 1/6, 1/2)", "highest_frequency_cm-1": 387, "optical_frequencies_at_gamma_cm-1": [221, 221, 270, 270, 373, 380], "frequencies_at_zone_boundary_cm-1": {"A": [26, 26, 46, 219, 219, 268, 268, 373, 387], "L": [91, 103, 115, 252, 284, 307, 323, 344, 356], "M": [96, 104, 116, 253, 281, 308, 321, 348, 353]}, "dispersion_cm-1": {"(ζ, 0, 0)": {"ζ = 0": [0, 0, 0, 221, 221, 270, 270, 373, 380], "ζ = 1/8*": [-20, -15, 29, 219, 236, 268, 275, 363, 374], "ζ = 5/24*": [-38, 1, 51, 222, 265, 267, 284, 350, 367], "ζ = 1/4*": [-31, 28, 63, 226, 267, 279, 293, 343, 362], "ζ = 3/8*": [81, 82, 90, 244, 275, 297, 326, 337, 352], "ζ = 1/2": [96, 104, 116, 253, 281, 308, 321, 348, 353]}, "(ζ, ζ, 0)": {"ζ = 0": [0, 0, 0, 221, 221, 270, 270, 373, 380], "ζ = 1/8*": [-42, -11, 54, 226, 257, 280, 281, 349, 365], "ζ = 1/6": [-29, 38, 72, 241, 265, 286, 306, 339, 357], "ζ = 1/4*": [77, 81, 92, 278, 292, 296, 330, 339, 343], "ζ = 1/3": [90, 90, 95, 291, 310, 310, 332, 332, 340], "ζ = 1/2": [96, 104, 116, 253, 281, 308, 321, 348, 353]}, "(0, 0, ζ)": {"ζ = 0": [0, 0, 0, 221, 221, 270, 270, 373, 380], "ζ = 1/8*": [10, 10, 18, 221, 221, 270, 270, 372, 381], "ζ = 1/4*": [19, 19, 33, 220, 220, 269, 269, 372, 384], "ζ = 3/8*": [24, 24, 43, 219, 219, 269, 269, 372, 386], "ζ = 1/2": [26, 26, 46, 219, 219, 268, 268, 373, 387]}}, "density_of_states": {"bin_width_cm-1": 20, "percent_of_modes": [2, 2, 4, 6, 13, 2, 0, 0, 0, 0, 1, 4, 5, 10, 12, 6, 11, 14, 3, 0], "percent_imaginary": 4.0}, "mean_frequency_cm-1": null, "zero_point_energy_meV_per_atom": null, "vibrational_entropy_J_per_K_mol_atoms": null, "isochoric_heat_capacity_J_per_K_mol_atoms": null}, "measured": ["Measured on TaS2 (2H, P63/mmc): highest zone-centre phonon 400 cm⁻¹ (Raman spectroscopy).", "Measured on TaS2 (2H, P63/mmc): highest zone-centre phonon 404 cm⁻¹ (single crystal, 300 K, Raman spectroscopy)."], "ground_state": {"method": "r²SCAN+rVV10", "program": "our DFT code", "energy_above_hull_meV_per_atom": 23, "magnetic_order": "none"}, "notes_on_the_results": {"notes": ["The imaginary modes weren't calculated again with more k-points, although too few can make one where the bands are steep.", "There are imaginary modes at 2 of the 8 wavevectors that were calculated. The lowest calculated mode is 32i cm⁻¹ at q = (1/6, 1/6, 1/2). It has 92% of its kinetic energy on Ta, and moves the atoms mostly perpendicular to c. Ta moves furthest. So the crystal, as calculated, would distort at 0 K, unless zero-point motion prevents it. Heat can make such a structure stable, which harmonic phonons can't show. The interpolation between the waves goes down to 43i cm⁻¹, which may be its own error.", "The sums over the modes don't count as values, since they need every mode to be real. With every imaginary mode, which is 4.0% of all, taken as a real one of the same size, the sums over the zone give a mean frequency of 225 cm⁻¹, a zero-point energy of 41.9 meV per atom, and at 298 K an entropy of 31.0 and a heat capacity of 22.1 J/(K·mol of atoms). The lowest gap in the spectrum runs from 116 to 217 cm⁻¹.", "The dispersion's lines are in the reciprocal axes of the conventional cell, and run from Γ up to the wave that doubles the primitive cell. A point with * is interpolated, which is least sure for the lowest branches, and can make a real mode imaginary. A mode with * that lies below the lowest calculated one may be the interpolation's own error. Here the interpolation may well make the lowest modes too soft.", "The remaining notes are on the crystal's structure and ground state.", "The crystal lies 23 meV per atom above another structure of this formula, a measured one (COD 9007815) in space group P6_3/mmc."]}, "run_times": {"this_property": ["Our DFT code, r²SCAN+rVV10 single point, 24 runs: from 13 s (3 atoms, 2,592 k-points) to 69 s (18 atoms, 432 k-points) on 16 vCPUs (AMD EPYC), summing to 13 min.", "phonopy, phonon spectrum and thermal properties from given force constants (3 atoms): 2 s on 4 vCPUs (AMD EPYC).", "phonopy, phonon density of states from given force constants (3 atoms): 2 s on 4 vCPUs (AMD EPYC).", "phonopy, phonon dispersion from given force constants (3 atoms): 2 s on 4 vCPUs (AMD EPYC).", "Together these used 3.4 vCPU-hours."]}}